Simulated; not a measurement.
{"material": "Cmcm ZrGe₂(010) on Fm-3m DyH₂(111)", "family": "joints between two conductors", "design": {"substrate": "DyH2", "film": "ZrGe2", "fit": 1}, "method": "One abrupt interface between two stoichiometric slabs in vacuum, at 0 K, with the film strained to the substrate. Indices are on the axes of each space group's standard setting. Each crystal was relaxed beforehand in r²SCAN+rVV10 in VASP. The learned potential PET-MAD ranked its faces and endings, and with D3 chose the arrangement, and but for magnetic metals and some other magnets set the film's thinning and inner displacements and each slab's far face, which DFT holds as they are. r²SCAN+rVV10 in our DFT code (PAW, 480 eV, dipole correction) relaxed up to 6 Å on each side of the interface, and the same atoms of each slab alone, for up to three pairs of endings. The values are those of the pair with the highest work of separation less the cost of its two cuts, which is the potential's less what the bare slabs gain in DFT.", "check_against_measurements": {"summary": "The works were compared with published values for 30 pairs. The 6 pairs of solid elements, whose values rest on estimated surface energies, were 0.27 J/m² off (root mean square), but the 24 of a metal on a carbide, nitride or boride, mostly measured as liquid drops and then raised by 28% (the median by which the solid metals' calculated surface energies exceed their liquids' measured surface tensions), were 1.3 J/m² too high on average, and their differences hardly beat predicting none (1.15 against 1.26 J/m²). The work functions of 41 faces, nearly all of elements, were 0.31 eV off, and 0.11 eV too low on average. Works between other compounds, and the distance, are unchecked. About a fifth of the library was added after this comparison: most of its magnets, ordered alloys and semimetals, every crystal of over 24 atoms, and those with Pr, Nd or a noble gas.", "properties": {"work of separation": {"bar": "missed, with an error in a change of 1.18 J/m², against a bar of 0.45 and 1.44 for predicting no change", "least_change_taken_as_resolved": "1.45 J/m²"}, "contact potential": {"bar": "missed, with an error in a change of 0.41 eV, against a bar of 0.30 and 0.82 for predicting no change", "least_change_taken_as_resolved": "0.45 eV"}}}, "known_limit": "Where our DFT code holds a lanthanide's 4f shell in the core, it uses pslibrary's PAW files with an added f projector. That projector was set by agreement with VASP, so a repeat in VASP isn't wholly independent.", "warnings": ["The 4f electrons of Dy are held in the core, as for a trivalent atom, by pslibrary's PAW files with an added f projector that was set by agreement with VASP.", "Nothing tests how far the two crystals would react in time, or whether this interface could be grown. Other faces, endings or oxygen contents can give very different values."], "caution": "Some of these results are doubtful; see the notes after them.", "substrate": {"formula": "DyH2", "space_group": "Fm-3m", "lattice_lengths_A": [5.168, 5.168, 5.168], "face": "(111)", "cells_in_the_ending": 1, "outer_planes_before_relaxing": "H, Dy at 0.7 Å, H at 1.5 Å, H at 3.0 Å", "on_the_relaxed_bare_face": "each element's outermost atom lies at a depth of 0.0 Å for H and 0.9 Å for Dy", "bare_work_function_eV": 2.95}, "film": {"formula": "ZrGe2", "space_group": "Cmcm", "lattice_lengths_A": [3.81, 15.131, 3.762], "face": "(010)", "cells_in_the_ending": 1, "outer_planes_before_relaxing": "Ge₂, Zr at 2.2 Å, Ge at 2.9 Å", "on_the_relaxed_bare_face": "each element's outermost atom lies at a depth of 0.0 Å for Ge and 2.4 Å for Zr", "note": "The lattice lengths are the unstrained crystal's, and the bare levels the strained film's.", "bare_work_function_eV": 5.33}, "fit": "5 cells of ZrGe₂(010) on 6 of DyH₂(111), with [001] along [10-1], in 69.4 Å² and 132 atoms; the film is strained by −0.3% and −2.9% in the plane and +1.4% along its normal", "values": {"work_of_separation_J_per_m2": 2.38, "shortest_distance_across_A": 2.84, "contact_potential_eV": 2.38}, "standard_errors": {}, "definitions": {"work_of_separation_J_per_m2": "The energy to part the interface into two relaxed slabs, with the film still strained.", "shortest_distance_across_A": "The shortest distance between an atom of the substrate and one of the film.", "contact_potential_eV": "The film's work function less the substrate's, on the bare faces that join."}, "search": ["the learned potential PET-MAD, with D3's dispersion, relaxed 30 placings of 3 pairs of endings, and has a work of separation of 2.31 J/m² for this one", "DyH₂ ends, before relaxing and in one cell of its face, in H, Dy at 0.7 Å, H at 1.5 Å, H at 3.0 Å", "ZrGe₂ ends, before relaxing and in one cell of its face, in Ge₂, Zr at 2.2 Å, Ge at 2.9 Å", "the potential has no spin, and was given Y in place of Dy"], "other_endings": ["in the same DFT with ZrGe₂ ending in Ge, Zr at 0.7 Å, Ge₂ at 2.9 Å, which ranks 0.36 J/m² behind: contact potential +1.41 eV and work of separation 1.91 J/m², with a bare work function of 4.35 eV for ZrGe₂ and Ge–H nearest across (its joined cell's furthest atom, of H, moved 2.04 Å; less sure, for a rearranged joined cell)", "in the same DFT with ZrGe₂ ending in Zr, Ge at 0.7 Å, Ge at 2.5 Å, which ranks 0.44 J/m² behind: contact potential +0.76 eV and work of separation 1.93 J/m², with a bare work function of 3.71 eV for ZrGe₂ and Zr–H nearest across (its joined cell's furthest atom, of H, moved 2.30 Å; less sure, for a rearranged joined cell)"], "bonding": "shortest distance across 2.84 Å (Ge–Dy, the film's atom first); contacts within 1.17 times their covalent radii and 0.7 Å of both atoms' shortest: Ge–Dy 28.8 per nm² at 2.84–3.39 Å", "structure": {"cell_A": [[3.654, 0.0, 0.0], [0.0, 18.989, 0.0], [0.0, 0.0, 38.4]], "symbols": "H Dy H H Dy H H Dy H H Dy H H Dy H H Dy H H Dy H H Dy H H Dy H H Dy H H Dy H H Dy H H Dy H H Dy H H Dy H H Dy H H Dy H H Dy H H Dy H H Dy H H Dy H H Dy H H Dy H H Dy H Zr Ge Ge Zr Ge Ge Zr Ge Ge Zr Ge Ge Zr Ge Ge Zr Ge Ge Zr Ge Ge Zr Ge Ge Zr Ge Ge Zr Ge Ge Zr Ge Ge Zr Ge Ge Zr Ge Ge Zr Ge Ge Zr Ge Ge Zr Ge Ge Zr Ge Ge Zr Ge Ge Zr Ge Ge Zr Ge Ge", "substrate_atoms": 72, "positions_from_the_learned_potential_A": [[3.65, 2.11, 6.52], [3.65, 18.99, 7.45], [1.82, 1.05, 8.13], [3.65, 18.99, 9.64], [1.82, 1.05, 10.42], [3.65, 2.11, 11.16], [1.83, 1.06, 12.69], [0.0, 2.11, 13.4], [0.0, 18.97, 14.2], [0.01, 2.18, 15.61], [0.01, 0.08, 16.48], [1.84, 1.06, 15.8], [1.82, 5.28, 6.52], [1.82, 3.16, 7.45], [3.64, 4.22, 8.13], [1.82, 3.16, 9.64], [3.65, 4.22, 10.42], [1.82, 5.27, 11.16], [3.65, 4.21, 12.68], [1.83, 5.27, 13.36], [1.83, 3.18, 14.2], [1.83, 5.27, 15.57], [1.84, 3.15, 16.5], [0.01, 4.21, 16.33], [3.65, 8.44, 6.52], [3.65, 6.33, 7.45], [1.82, 7.38, 8.13], [3.65, 6.33, 9.64], [1.82, 7.38, 10.42], [3.65, 8.44, 11.16], [1.82, 7.39, 12.68], [0.0, 8.43, 13.4], [3.65, 6.33, 14.16], [3.65, 8.38, 15.67], [3.65, 6.28, 16.46], [1.82, 7.38, 16.55], [1.82, 11.61, 6.52], [1.82, 9.49, 7.45], [3.64, 10.55, 8.13], [1.82, 9.49, 9.64], [3.65, 10.55, 10.42], [1.82, 11.6, 11.16], [0.0, 10.56, 12.7], [1.83, 11.6, 13.41], [1.83, 9.46, 14.19], [1.83, 11.66, 15.65], [1.84, 9.53, 16.44], [0.01, 10.53, 15.69], [3.65, 14.77, 6.52], [3.65, 12.66, 7.45], [1.82, 13.71, 8.13], [3.65, 12.66, 9.64], [1.82, 13.71, 10.42], [3.65, 14.77, 11.16], [1.83, 13.7, 12.68], [0.0, 14.77, 13.37], [0.0, 12.68, 14.2], [0.01, 14.77, 15.58], [0.01, 12.62, 16.53], [1.84, 13.71, 16.42], [1.82, 17.94, 6.52], [1.82, 15.82, 7.45], [3.64, 16.88, 8.13], [1.82, 15.82, 9.64], [3.65, 16.88, 10.42], [1.82, 17.93, 11.16], [0.0, 16.89, 12.68], [1.83, 17.93, 13.4], [1.83, 15.83, 14.17], [1.83, 17.91, 15.67], [1.83, 15.8, 16.47], [0.01, 16.91, 16.54], [0.03, 8.5, 31.8], [1.86, 6.6, 31.88], [0.03, 6.6, 29.78], [1.86, 4.7, 28.95], [1.86, 6.6, 26.79], [0.03, 8.5, 26.76], [0.03, 6.6, 24.58], [1.86, 8.5, 23.82], [0.03, 8.53, 22.07], [1.85, 6.6, 21.37], [1.85, 4.83, 18.97], [0.03, 6.6, 19.3], [0.03, 4.7, 31.8], [1.86, 2.8, 31.88], [0.03, 2.81, 29.78], [1.86, 0.9, 28.95], [1.86, 2.81, 26.79], [0.03, 4.71, 26.76], [0.03, 2.81, 24.58], [1.86, 4.71, 23.82], [0.03, 4.66, 22.05], [1.85, 2.8, 21.14], [1.85, 0.83, 18.97], [0.02, 2.72, 18.92], [0.03, 0.91, 31.8], [1.86, 18.0, 31.88], [0.03, 18.0, 29.78], [1.86, 16.1, 28.95], [1.86, 18.0, 26.79], [0.03, 0.91, 26.76], [0.03, 18.0, 24.58], [1.86, 0.91, 23.82], [0.03, 0.94, 22.05], [1.86, 18.01, 21.38], [1.85, 16.11, 19.31], [0.03, 17.94, 19.18], [0.03, 16.1, 31.8], [1.86, 14.2, 31.88], [0.03, 14.2, 29.78], [1.86, 12.3, 28.95], [1.86, 14.2, 26.79], [0.03, 16.1, 26.76], [0.03, 14.2, 24.58], [1.86, 16.1, 23.82], [0.03, 16.08, 22.09], [1.85, 14.18, 21.3], [1.85, 12.28, 19.03], [0.03, 14.27, 19.01], [0.03, 12.3, 31.8], [1.86, 10.4, 31.88], [0.03, 10.4, 29.78], [1.86, 8.5, 28.95], [1.86, 10.4, 26.79], [0.03, 12.3, 26.76], [0.03, 10.4, 24.58], [1.86, 12.3, 23.82], [0.03, 12.28, 22.05], [1.86, 10.41, 21.23], [1.85, 8.45, 19.15], [0.02, 10.41, 18.91]], "relaxed_positions_A": [[3.65, 2.11, 6.52], [3.65, 18.99, 7.45], [1.82, 1.05, 8.13], [3.65, 18.99, 9.64], [1.82, 1.05, 10.42], [3.65, 2.11, 11.16], [1.82, 1.04, 12.66], [-0.0, 2.1, 13.36], [-0.0, 18.95, 14.18], [0.0, 2.15, 15.6], [0.0, 0.07, 16.41], [1.83, 1.05, 15.72], [1.82, 5.28, 6.52], [1.82, 3.16, 7.45], [3.64, 4.22, 8.13], [1.82, 3.16, 9.64], [3.65, 4.22, 10.42], [1.82, 5.27, 11.16], [3.65, 4.2, 12.67], [1.82, 5.26, 13.34], [1.83, 3.17, 14.19], [1.83, 5.25, 15.56], [1.83, 3.14, 16.44], [0.01, 4.19, 16.1], [3.65, 8.44, 6.52], [3.65, 6.33, 7.45], [1.82, 7.38, 8.13], [3.65, 6.33, 9.64], [1.82, 7.38, 10.42], [3.65, 8.44, 11.16], [1.82, 7.38, 12.66], [-0.0, 8.41, 13.36], [3.65, 6.32, 14.16], [3.66, 8.37, 15.65], [3.66, 6.24, 16.48], [1.83, 7.35, 16.34], [1.82, 11.61, 6.52], [1.82, 9.49, 7.45], [3.64, 10.55, 8.13], [1.82, 9.49, 9.64], [3.65, 10.55, 10.42], [1.82, 11.6, 11.16], [-0.0, 10.53, 12.66], [1.82, 11.59, 13.38], [1.83, 9.43, 14.17], [1.83, 11.64, 15.65], [1.83, 9.51, 16.39], [0.0, 10.52, 15.61], [3.65, 14.77, 6.52], [3.65, 12.66, 7.45], [1.82, 13.71, 8.13], [3.65, 12.66, 9.64], [1.82, 13.71, 10.42], [3.65, 14.77, 11.16], [1.82, 13.69, 12.67], [-0.0, 14.75, 13.34], [-0.0, 12.66, 14.2], [0.0, 14.73, 15.58], [0.01, 12.61, 16.49], [1.83, 13.69, 16.27], [1.82, 17.94, 6.52], [1.82, 15.82, 7.45], [3.64, 16.88, 8.13], [1.82, 15.82, 9.64], [3.65, 16.88, 10.42], [1.82, 17.93, 11.16], [-0.0, 16.87, 12.67], [1.82, 17.91, 13.36], [1.83, 15.81, 14.17], [1.83, 17.91, 15.66], [1.83, 15.78, 16.47], [0.0, 16.88, 16.29], [0.01, 8.53, 31.77], [1.84, 6.63, 31.85], [0.01, 6.63, 29.75], [1.84, 4.73, 28.92], [1.84, 6.63, 26.76], [0.02, 8.53, 26.73], [0.02, 6.64, 24.55], [1.84, 8.53, 23.79], [0.02, 8.57, 22.05], [1.84, 6.64, 21.37], [1.84, 4.9, 18.88], [0.02, 6.67, 19.29], [0.01, 4.73, 31.77], [1.84, 2.83, 31.85], [0.01, 2.84, 29.75], [1.84, 0.94, 28.92], [1.84, 2.84, 26.76], [0.02, 4.74, 26.73], [0.02, 2.84, 24.55], [1.84, 4.74, 23.79], [0.02, 4.69, 22.03], [1.84, 2.85, 21.08], [1.84, 0.84, 18.9], [0.01, 2.75, 18.84], [0.01, 0.94, 31.77], [1.84, 18.03, 31.85], [0.01, 18.03, 29.75], [1.84, 16.13, 28.92], [1.84, 18.03, 26.76], [0.02, 0.94, 26.73], [0.02, 18.03, 24.55], [1.84, 0.94, 23.79], [0.02, 0.98, 22.0], [1.84, 18.04, 21.34], [1.84, 16.14, 19.29], [0.02, 17.94, 19.08], [0.01, 16.13, 31.77], [1.84, 14.23, 31.85], [0.01, 14.23, 29.75], [1.84, 12.33, 28.92], [1.84, 14.23, 26.76], [0.02, 16.13, 26.73], [0.02, 14.23, 24.55], [1.84, 16.13, 23.79], [0.02, 16.12, 22.06], [1.84, 14.22, 21.29], [1.84, 12.34, 18.98], [0.02, 14.34, 18.92], [0.01, 12.33, 31.77], [1.84, 10.43, 31.85], [0.01, 10.43, 29.75], [1.84, 8.53, 28.92], [1.84, 10.43, 26.76], [0.02, 12.33, 26.73], [0.02, 10.43, 24.55], [1.84, 12.33, 23.79], [0.02, 12.32, 22.01], [1.84, 10.44, 21.2], [1.84, 8.47, 19.08], [0.01, 10.46, 18.85]], "largest_force_eV_per_A": 0.025}, "notes_on_the_results": {"warnings": ["The joined cell has rearranged, moving an atom of H in DyH₂ by 1.5 Å, and another search could end elsewhere."]}, "run_times": ["structure search with the learned potential PET-MAD and D3 (132 atoms): 289 s on 16 vCPUs (Intel Xeon).", "r²SCAN+rVV10 relaxation of a slab in our DFT code, 7 runs (60 to 132 atoms): 54 to 778 s each on 16 vCPUs (Intel Xeon).", "r²SCAN+rVV10 single point of a slab in our DFT code, 7 runs (60 to 132 atoms): 65 to 645 s each on 16 vCPUs (Intel Xeon)."]}